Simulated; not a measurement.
{"material": "amorphous La₀.₈Zr₀.₂O₁.₆ on Si₃Ge", "family": "amorphous insulators on silicon, germanium and other cubic channels", "design": {"channel": "Si3Ge", "host": "La", "guest": "Zr", "share": 0.2, "nitrogen": 0}, "what": "one periodic stack of amorphous La₀.₈Zr₀.₂O₁.₆ and Si₃Ge(001), with two interfaces", "formula": "La32Zr8Ge24O80Si64", "method": "A stack is periodic, with two abrupt interfaces on Si₃Ge(001), and has no native oxide, interlayer, hydrogen or fixed charge. The insulator has just enough extra anions to take the electrons of the faces' cut bonds. The channel is an unstrained, ordered cell of eight atoms, and not a random alloy. The insulator was melted and quenched between the faces by the learned potential PET-MAD, with every mass set to 25 u, under restraints that keep the channel whole, its back bonds free of anions, the anions apart and the film unpolarised. Then r²SCAN relaxed it for up to about eight steps at one k-point, with the channel's inner planes held, and lined up the two sides by the potentials at their atoms. The insulator's edges are medians over 6 cells of the glass alone, which PET-MAD quenched and r²SCAN relaxed. They are from PBE0 with 1/ε∞ of exact exchange, in one snapshot of PET-MAD's zero-point and 300 K vibrations. The channel's edges are HSE06's at r²SCAN's lattice, with the valence edge raised as spin–orbit coupling raises r²SCAN's. The code is our DFT code, but for the channel's lattice and spin–orbit shift and the glass's ε∞, which are VASP's.", "check_against_measurements": {"summary": "This method failed its check, against internal photoemission from one group on 12 channels and photoemission from seven groups on silicon. Between channels, a change in the insulator's conduction edge over the channel's valence edge was 0.68 eV off (root mean square), where 0.5 was allowed and predicting no change gives 0.70. A change of insulator was 0.69 eV off for electrons, against 0.64, and 0.87 for holes, against 0.92. Without silica, both were about twice as far off as predicting no change. Against internal photoemission, the conduction edges of insulators other than silica lay 0.5 eV too low on silicon, on average, and 0.5 eV too high on germanium. Barriers for holes were 0.7 eV too high on average, and Al₂O₃'s and HfO₂'s on silicon 0.9 to 2.3 eV too high. Nine of the alloy channels weren't compared, SiGe among them. The channel's gap, which the barrier for electrons subtracts, is unchecked, as are the density, the permittivity and the bonds.", "properties": {}}, "caveats": ["The potential feels no long-range field, and it sets where the ions near the interface end up, and so the interface's dipole. Melting eight pairs again in r²SCAN moved their mean barriers by up to 0.7 eV, and the standard errors leave that out.", "A stack has a gap if r²SCAN gives it over 0.3 eV at its one k-point. The others are averaged in, and the mean is unsound if they are the majority.", "By our own rule, a cell is partly crystallised if its cations' strongest Bragg peak is over half a perfect crystal's. Glassy ones have 0.15 to 0.4 of it, and some lie between.", "The hybrid's gaps of these glasses can miss those of real films by about 2 eV either way. Silica's is 9.9 eV against a measured 8.9 (Afanas'ev and Stesmans, 2000)."], "against_photoemission": "This very pair wasn't compared. In the check's AlLaO₃ on Si, the insulator's conduction edge over the channel's valence edge is within 0.1 eV of one group's measured value, and the barrier for holes is 0.36 eV above what follows from that group's gap of the insulator. In the check's LaLuO₃ on Si, the insulator's conduction edge over the channel's valence edge is 0.12 eV below one group's measured value, and the barrier for holes is 0.21 eV above what follows from that group's gap of the insulator. In the check's LaScO₃ on Si, the insulator's conduction edge over the channel's valence edge is 0.18 eV below one group's measured value, and the barrier for holes is within 0.1 eV of what follows from that group's gap of the insulator. This design may miss by another amount.", "this_stack": {"electron_barrier_ev": 1.969, "hole_barrier_ev": 2.591, "r2scan_gap_at_one_k_point_ev": 1.155}, "mean_of_all_stacks": {"electron_barrier_ev": 2.069, "hole_barrier_ev": 2.49, "percent_with_a_gap": 100.0}, "partly_crystallised": false, "strongest_bragg_peak_of_the_cations": 0.3, "mean_atom_of_the_channel_faces": {"bonds_to_insulator_anions": 2.062, "bonds_to_insulator_cations": 0.0, "bonds_along_the_face": 0.0, "share_with_under_four_bonds": 0.0}, "largest_force_left_ev_angstrom": 0.246, "quench_ps": 14.7, "structure_from_learned_potential": {"lattice_angstrom": [[10.99, 0.0, 0.0], [0.0, 10.99, 0.0], [0.0, 0.0, 31.448]], "sites_fractional": [["Si", 0.9797, 0.9795, 0.4365], ["Si", 0.2789, 0.2596, 0.4394], ["Si", 0.0213, 0.5291, 0.4412], ["Si", 0.2281, 0.7364, 0.4366], ["Si", 0.5092, 0.0287, 0.4362], ["Si", 0.7186, 0.2363, 0.4433], ["Si", 0.4774, 0.477, 0.4426], ["Si", 0.7786, 0.7709, 0.4336], ["Ge", 0.1243, 0.3722, 0.4001], ["Si", 0.3791, 0.1326, 0.3902], ["Ge", 0.1175, 0.8713, 0.3916], ["Si", 0.3757, 0.6238, 0.3981], ["Ge", 0.6187, 0.3738, 0.396], ["Si", 0.8691, 0.1306, 0.3991], ["Ge", 0.6227, 0.8776, 0.396], ["Si", 0.884, 0.6265, 0.3931], ["Si", 0.9974, 0.2494, 0.3532], ["Ge", 0.2498, 0.0008, 0.3495], ["Si", 0.999, 0.7475, 0.3471], ["Ge", 0.2502, 0.4997, 0.3517], ["Si", 0.502, 0.254, 0.3477], ["Ge", 0.7511, 0.0048, 0.3506], ["Si", 0.4979, 0.748, 0.352], ["Ge", 0.75, 0.5001, 0.3512], ["Si", 0.1236, 0.1264, 0.3058], ["Si", 0.3764, 0.3736, 0.3058], ["Si", 0.1236, 0.6264, 0.3058], ["Si", 0.3764, 0.8736, 0.3058], ["Si", 0.6236, 0.1264, 0.3058], ["Si", 0.8764, 0.3736, 0.3058], ["Si", 0.6236, 0.6264, 0.3058], ["Si", 0.8764, 0.8736, 0.3058], ["Si", 0.9986, 0.0014, 0.2631], ["Si", 0.2514, 0.2486, 0.2631], ["Si", 0.9986, 0.5014, 0.2631], ["Si", 0.2514, 0.7486, 0.2631], ["Si", 0.4986, 0.0014, 0.2631], ["Si", 0.7514, 0.2486, 0.2631], ["Si", 0.4986, 0.5014, 0.2631], ["Si", 0.7514, 0.7486, 0.2631], ["Ge", 0.1236, 0.3736, 0.2194], ["Si", 0.3764, 0.1264, 0.2194], ["Ge", 0.1236, 0.8736, 0.2194], ["Si", 0.3764, 0.6264, 0.2194], ["Ge", 0.6236, 0.3736, 0.2194], ["Si", 0.8764, 0.1264, 0.2194], ["Ge", 0.6236, 0.8736, 0.2194], ["Si", 0.8764, 0.6264, 0.2194], ["Si", 0.9986, 0.2486, 0.1747], ["Ge", 0.2514, 0.0014, 0.1747], ["Si", 0.9986, 0.7486, 0.1747], ["Ge", 0.2514, 0.5014, 0.1747], ["Si", 0.4986, 0.2486, 0.1747], ["Ge", 0.7514, 0.0014, 0.1747], ["Si", 0.4986, 0.7486, 0.1747], ["Ge", 0.7514, 0.5014, 0.1747], ["Si", 0.1236, 0.1264, 0.1311], ["Si", 0.3764, 0.3736, 0.1311], ["Si", 0.1236, 0.6264, 0.1311], ["Si", 0.3764, 0.8736, 0.1311], ["Si", 0.6236, 0.1264, 0.1311], ["Si", 0.8764, 0.3736, 0.1311], ["Si", 0.6236, 0.6264, 0.1311], ["Si", 0.8764, 0.8736, 0.1311], ["Si", 0.006, 0.9925, 0.0901], ["Si", 0.2562, 0.2449, 0.0875], ["Si", 0.9988, 0.5005, 0.0873], ["Si", 0.2512, 0.7515, 0.086], ["Si", 0.5009, 0.997, 0.0874], ["Si", 0.7494, 0.2506, 0.0889], ["Si", 0.4976, 0.5016, 0.088], ["Si", 0.766, 0.7433, 0.0843], ["Ge", 0.1185, 0.3652, 0.0463], ["Si", 0.3748, 0.1152, 0.0421], ["Ge", 0.0949, 0.8466, 0.0425], ["Si", 0.3876, 0.6326, 0.0421], ["Ge", 0.6125, 0.365, 0.0444], ["Si", 0.8826, 0.123, 0.0509], ["Ge", 0.6332, 0.8713, 0.044], ["Si", 0.9063, 0.6264, 0.0345], ["Si", 0.0103, 0.2185, 0.0035], ["Ge", 0.2178, 0.9971, 0.0024], ["Si", 0.0194, 0.647, 0.9644], ["Ge", 0.24, 0.5069, 0.0053], ["Si", 0.5172, 0.2158, 0.9981], ["Ge", 0.7533, 0.0206, 0.0021], ["Si", 0.5377, 0.7355, 0.997], ["Ge", 0.7419, 0.5041, 0.0045], ["O", 0.747, 0.7042, 0.9035], ["O", 0.3468, 0.7202, 0.6083], ["O", 0.8345, 0.9451, 0.5886], ["La", 0.8365, 0.5674, 0.7258], ["La", 0.746, 0.2486, 0.9173], ["La", 0.1331, 0.4287, 0.7257], ["O", 0.0801, 0.9935, 0.6718], ["O", 0.1105, 0.3887, 0.8426], ["La", 0.9289, 0.3334, 0.8107], ["O", 0.8544, 0.1568, 0.665], ["O", 0.1358, 0.7593, 0.8582], ["O", 0.0143, 0.5309, 0.7775], ["La", 0.7528, 0.5203, 0.5133], ["La", 0.1467, 0.3566, 0.54], ["O", 0.3196, 0.0405, 0.555], ["O", 0.6389, 0.5016, 0.5795], ["O", 0.35, 0.3187, 0.5681], ["La", 0.605, 0.4517, 0.8133], ["O", 0.665, 0.2482, 0.7981], ["O", 0.9938, 0.5403, 0.929], ["O", 0.5699, 0.4021, 0.8882], ["O", 0.4096, 0.0859, 0.8121], ["O", 0.0284, 0.9188, 0.772], ["O", 0.9983, 0.7747, 0.9403], ["La", 0.6762, 0.8601, 0.7175], ["O", 0.0233, 0.4889, 0.5834], ["O", 0.7975, 0.033, 0.7622], ["La", 0.3171, 0.7286, 0.9175], ["La", 0.9832, 0.1058, 0.7243], ["La", 0.2742, 0.2603, 0.8049], ["O", 0.9164, 0.2336, 0.8789], ["O", 0.2519, 0.1896, 0.4847], ["O", 0.4612, 0.5694, 0.9393], ["Zr", 0.6302, 0.5679, 0.9157], ["O", 0.7202, 0.7086, 0.4753], ["O", 0.0976, 0.2246, 0.7718], ["La", 0.1985, 0.5804, 0.8192], ["La", 0.7137, 0.8769, 0.5281], ["La", 0.9142, 0.6565, 0.8642], ["O", 0.8114, 0.0094, 0.948], ["O", 0.6373, 0.1331, 0.984], ["O", 0.2327, 0.626, 0.7042], ["La", 0.0901, 0.8047, 0.7016], ["Zr", 0.6197, 0.4752, 0.6418], ["La", 0.3768, 0.0743, 0.8985], ["O", 0.8833, 0.9007, 0.8642], ["O", 0.606, 0.0967, 0.8756], ["O", 0.0483, 0.217, 0.5821], ["O", 0.3783, 0.3661, 0.4558], ["O", 0.3332, 0.4569, 0.7756], ["O", 0.561, 0.7755, 0.5569], ["O", 0.5647, 0.7246, 0.7585], ["O", 0.7384, 0.4482, 0.95], ["Zr", 0.3845, 0.0554, 0.7185], ["Zr", 0.5934, 0.0835, 0.8084], ["O", 0.6266, 0.4555, 0.7396], ["O", 0.3129, 0.2709, 0.8808], ["La", 0.4333, 0.5885, 0.7223], ["O", 0.0646, 0.0246, 0.475], ["O", 0.8712, 0.7848, 0.6991], ["O", 0.4336, 0.4862, 0.6534], ["O", 0.1241, 0.6361, 0.4537], ["Zr", 0.2311, 0.98, 0.5031], ["Zr", 0.3932, 0.4063, 0.9146], ["O", 0.1234, 0.8925, 0.545], ["La", 0.8241, 0.745, 0.6241], ["Zr", 0.5067, 0.7708, 0.8184], ["La", 0.0324, 0.9694, 0.9145], ["La", 0.6955, 0.0895, 0.6224], ["O", 0.8327, 0.7297, 0.7922], ["O", 0.584, 0.2787, 0.6494], ["O", 0.8734, 0.8791, 0.4543], ["O", 0.5887, 0.0491, 0.5609], ["O", 0.2611, 0.4065, 0.961], ["La", 0.4386, 0.5958, 0.5554], ["Zr", 0.8645, 0.8994, 0.8007], ["O", 0.5534, 0.6342, 0.8545], ["O", 0.2542, 0.9448, 0.9492], ["O", 0.6624, 0.6394, 0.67], ["O", 0.0425, 0.7569, 0.6227], ["O", 0.6142, 0.1275, 0.4561], ["La", 0.4387, 0.9015, 0.6019], ["O", 0.1066, 0.1187, 0.9806], ["O", 0.5085, 0.8087, 0.9531], ["O", 0.8463, 0.6995, 0.5507], ["O", 0.8936, 0.3216, 0.7361], ["O", 0.1706, 0.3697, 0.6557], ["O", 0.778, 0.4208, 0.6662], ["O", 0.2644, 0.8061, 0.4802], ["O", 0.5578, 0.0443, 0.7413], ["La", 0.0869, 0.3447, 0.912], ["O", 0.6499, 0.905, 0.8205], ["O", 0.6358, 0.9068, 0.6492], ["O", 0.2916, 0.5347, 0.883], ["O", 0.3413, 0.7329, 0.7965], ["O", 0.1665, 0.6363, 0.9768], ["La", 0.958, 0.3544, 0.6347], ["O", 0.4198, 0.8692, 0.8681], ["La", 0.0398, 0.0087, 0.6001], ["La", 0.3615, 0.2778, 0.6423], ["La", 0.2188, 0.9128, 0.8115], ["O", 0.9336, 0.2773, 0.9652], ["O", 0.4276, 0.0006, 0.4781], ["La", 0.1852, 0.587, 0.6294], ["O", 0.2695, 0.9294, 0.7368], ["O", 0.2313, 0.5592, 0.5485], ["O", 0.9708, 0.4991, 0.4888], ["O", 0.5334, 0.5209, 0.4877], ["O", 0.182, 0.0463, 0.8683], ["O", 0.7918, 0.4832, 0.8441], ["O", 0.4642, 0.252, 0.9519], ["La", 0.6779, 0.9013, 0.9018], ["La", 0.4607, 0.1834, 0.526], ["O", 0.3291, 0.2234, 0.7241], ["La", 0.6999, 0.2633, 0.7174], ["La", 0.0596, 0.6876, 0.5372], ["O", 0.646, 0.6354, 0.9852], ["O", 0.7468, 0.3115, 0.4858], ["O", 0.4049, 0.0591, 0.6561], ["O", 0.9992, 0.5388, 0.6822]]}, "structure_after_r2scan": {"lattice_angstrom": [[10.99, 0.0, 0.0], [0.0, 10.99, 0.0], [0.0, 0.0, 31.448]], "sites_fractional": [["Si", 0.9803, 0.9783, 0.4366], ["Si", 0.2734, 0.2699, 0.4382], ["Si", 0.0114, 0.5277, 0.4391], ["Si", 0.2284, 0.7253, 0.4362], ["Si", 0.5005, 0.0287, 0.4353], ["Si", 0.7121, 0.2325, 0.4435], ["Si", 0.4795, 0.4784, 0.4368], ["Si", 0.7772, 0.7714, 0.4344], ["Ge", 0.1166, 0.3728, 0.399], ["Si", 0.3731, 0.1355, 0.3902], ["Ge", 0.1202, 0.8698, 0.3928], ["Si", 0.3739, 0.6226, 0.3949], ["Ge", 0.6209, 0.3702, 0.3939], ["Si", 0.8673, 0.129, 0.4001], ["Ge", 0.618, 0.8761, 0.3975], ["Si", 0.8799, 0.6307, 0.3916], ["Si", 0.9941, 0.2468, 0.3526], ["Ge", 0.2493, 0.0003, 0.3493], ["Si", 0.0009, 0.7487, 0.3469], ["Ge", 0.2465, 0.4973, 0.3507], ["Si", 0.4997, 0.2517, 0.347], ["Ge", 0.7488, 0.0029, 0.3514], ["Si", 0.4982, 0.7488, 0.351], ["Ge", 0.7503, 0.5003, 0.3501], ["Si", 0.1236, 0.1264, 0.3058], ["Si", 0.3764, 0.3736, 0.3058], ["Si", 0.1236, 0.6264, 0.3058], ["Si", 0.3764, 0.8736, 0.3058], ["Si", 0.6236, 0.1264, 0.3058], ["Si", 0.8764, 0.3736, 0.3058], ["Si", 0.6236, 0.6264, 0.3058], ["Si", 0.8764, 0.8736, 0.3058], ["Si", 0.9986, 0.0014, 0.2631], ["Si", 0.2514, 0.2486, 0.2631], ["Si", 0.9986, 0.5014, 0.2631], ["Si", 0.2514, 0.7486, 0.2631], ["Si", 0.4986, 0.0014, 0.2631], ["Si", 0.7514, 0.2486, 0.2631], ["Si", 0.4986, 0.5014, 0.2631], ["Si", 0.7514, 0.7486, 0.2631], ["Ge", 0.1236, 0.3736, 0.2194], ["Si", 0.3764, 0.1264, 0.2194], ["Ge", 0.1236, 0.8736, 0.2194], ["Si", 0.3764, 0.6264, 0.2194], ["Ge", 0.6236, 0.3736, 0.2194], ["Si", 0.8764, 0.1264, 0.2194], ["Ge", 0.6236, 0.8736, 0.2194], ["Si", 0.8764, 0.6264, 0.2194], ["Si", 0.9986, 0.2486, 0.1747], ["Ge", 0.2514, 0.0014, 0.1747], ["Si", 0.9986, 0.7486, 0.1747], ["Ge", 0.2514, 0.5014, 0.1747], ["Si", 0.4986, 0.2486, 0.1747], ["Ge", 0.7514, 0.0014, 0.1747], ["Si", 0.4986, 0.7486, 0.1747], ["Ge", 0.7514, 0.5014, 0.1747], ["Si", 0.1236, 0.1264, 0.1311], ["Si", 0.3764, 0.3736, 0.1311], ["Si", 0.1236, 0.6264, 0.1311], ["Si", 0.3764, 0.8736, 0.1311], ["Si", 0.6236, 0.1264, 0.1311], ["Si", 0.8764, 0.3736, 0.1311], ["Si", 0.6236, 0.6264, 0.1311], ["Si", 0.8764, 0.8736, 0.1311], ["Si", 0.0061, 0.9927, 0.0906], ["Si", 0.2545, 0.2463, 0.088], ["Si", 0.9976, 0.5015, 0.0877], ["Si", 0.2498, 0.7525, 0.0865], ["Si", 0.4998, 0.9982, 0.0878], ["Si", 0.7474, 0.2525, 0.0893], ["Si", 0.4974, 0.5022, 0.0879], ["Si", 0.7647, 0.7448, 0.0846], ["Ge", 0.1161, 0.3655, 0.0471], ["Si", 0.3717, 0.1158, 0.0428], ["Ge", 0.0923, 0.8458, 0.0426], ["Si", 0.3844, 0.6336, 0.0425], ["Ge", 0.6123, 0.3666, 0.044], ["Si", 0.8812, 0.1241, 0.0526], ["Ge", 0.6315, 0.8736, 0.0446], ["Si", 0.9078, 0.6318, 0.0351], ["Si", 0.0067, 0.2192, 0.0048], ["Ge", 0.2151, 0.998, 0.0034], ["Si", 0.0185, 0.6471, 0.9653], ["Ge", 0.2393, 0.504, 0.0065], ["Si", 0.5148, 0.216, 0.9998], ["Ge", 0.7521, 0.0227, 0.0041], ["Si", 0.5355, 0.7365, 0.9982], ["Ge", 0.744, 0.5063, 0.0054], ["O", 0.7435, 0.7055, 0.9032], ["O", 0.3503, 0.7213, 0.602], ["O", 0.8461, 0.9716, 0.5839], ["La", 0.8304, 0.5765, 0.7432], ["La", 0.738, 0.25, 0.9196], ["La", 0.1236, 0.4424, 0.7273], ["O", 0.0536, 0.9919, 0.6749], ["O", 0.1019, 0.3869, 0.8437], ["La", 0.9197, 0.3273, 0.812], ["O", 0.8299, 0.1728, 0.6731], ["O", 0.1382, 0.7591, 0.8615], ["O", 0.019, 0.5482, 0.7813], ["La", 0.7363, 0.5159, 0.5146], ["La", 0.1413, 0.3374, 0.5456], ["O", 0.2951, 0.0301, 0.5538], ["O", 0.5914, 0.5155, 0.5736], ["O", 0.3309, 0.295, 0.5723], ["La", 0.5862, 0.4534, 0.8151], ["O", 0.6461, 0.2563, 0.7978], ["O", 0.99, 0.541, 0.9301], ["O", 0.5704, 0.4087, 0.8912], ["O", 0.4073, 0.085, 0.8104], ["O", 0.0135, 0.9259, 0.7749], ["O", 0.0, 0.7755, 0.9417], ["La", 0.6624, 0.851, 0.7064], ["O", 0.0034, 0.5014, 0.5903], ["O", 0.7876, 0.0564, 0.7717], ["La", 0.311, 0.7319, 0.9191], ["La", 0.9704, 0.1067, 0.7272], ["La", 0.2688, 0.2597, 0.8047], ["O", 0.9057, 0.2385, 0.8807], ["O", 0.2405, 0.2143, 0.485], ["O", 0.4555, 0.57, 0.9429], ["Zr", 0.6231, 0.5746, 0.9185], ["O", 0.7296, 0.704, 0.4767], ["O", 0.0891, 0.2365, 0.7693], ["La", 0.2034, 0.5799, 0.8229], ["La", 0.7289, 0.8666, 0.5338], ["La", 0.9127, 0.6588, 0.865], ["O", 0.8101, 0.0099, 0.9506], ["O", 0.635, 0.1324, 0.9861], ["O", 0.2287, 0.6325, 0.7059], ["La", 0.0803, 0.8024, 0.7059], ["Zr", 0.5907, 0.4928, 0.6366], ["La", 0.3767, 0.0778, 0.8979], ["O", 0.8816, 0.9055, 0.8665], ["O", 0.6038, 0.0994, 0.8761], ["O", 0.0322, 0.2117, 0.5887], ["O", 0.3783, 0.3734, 0.4513], ["O", 0.3412, 0.4572, 0.7816], ["O", 0.5473, 0.798, 0.5496], ["O", 0.5655, 0.7317, 0.7605], ["O", 0.7386, 0.4552, 0.9505], ["Zr", 0.3783, 0.0561, 0.7232], ["Zr", 0.5949, 0.0847, 0.8071], ["O", 0.6232, 0.4672, 0.7416], ["O", 0.3198, 0.2757, 0.8795], ["La", 0.4325, 0.5952, 0.7246], ["O", 0.0669, 0.0215, 0.4751], ["O", 0.8564, 0.7739, 0.7016], ["O", 0.4108, 0.4868, 0.6581], ["O", 0.1201, 0.6284, 0.4521], ["Zr", 0.2241, 0.9556, 0.5028], ["Zr", 0.3914, 0.4069, 0.9172], ["O", 0.1127, 0.8652, 0.5409], ["La", 0.866, 0.6615, 0.632], ["Zr", 0.5031, 0.7759, 0.8198], ["La", 0.0297, 0.9726, 0.9167], ["La", 0.7102, 0.1092, 0.6158], ["O", 0.8338, 0.7327, 0.7972], ["O", 0.5762, 0.2972, 0.6496], ["O", 0.8728, 0.8795, 0.454], ["O", 0.5691, 0.0652, 0.5631], ["O", 0.2588, 0.3997, 0.9633], ["La", 0.4199, 0.6337, 0.5397], ["Zr", 0.8501, 0.9068, 0.8041], ["O", 0.5418, 0.6395, 0.8575], ["O", 0.2524, 0.9475, 0.9501], ["O", 0.6116, 0.6563, 0.6684], ["O", 0.0604, 0.7565, 0.6289], ["O", 0.6053, 0.1258, 0.4552], ["La", 0.4405, 0.913, 0.6025], ["O", 0.1028, 0.1187, 0.9823], ["O", 0.5097, 0.8062, 0.9531], ["O", 0.8374, 0.6881, 0.556], ["O", 0.8787, 0.3484, 0.7363], ["O", 0.1627, 0.3724, 0.6585], ["O", 0.7708, 0.4633, 0.6481], ["O", 0.2782, 0.7794, 0.4815], ["O", 0.5563, 0.0393, 0.7411], ["La", 0.0823, 0.3481, 0.9133], ["O", 0.6481, 0.9056, 0.8239], ["O", 0.6203, 0.944, 0.6445], ["O", 0.2811, 0.5329, 0.8881], ["O", 0.3383, 0.7353, 0.7972], ["O", 0.1655, 0.6321, 0.9775], ["La", 0.9516, 0.3513, 0.6408], ["O", 0.4111, 0.8736, 0.8689], ["La", 0.0485, 0.99, 0.601], ["La", 0.3544, 0.2734, 0.6472], ["La", 0.2104, 0.9125, 0.8141], ["O", 0.9302, 0.2776, 0.9664], ["O", 0.4109, 0.0005, 0.4754], ["La", 0.207, 0.5874, 0.6297], ["O", 0.2547, 0.9358, 0.7404], ["O", 0.2204, 0.5454, 0.5492], ["O", 0.9546, 0.4996, 0.4861], ["O", 0.536, 0.5261, 0.4813], ["O", 0.1759, 0.0539, 0.8693], ["O", 0.7891, 0.4908, 0.8324], ["O", 0.4648, 0.2523, 0.953], ["La", 0.6751, 0.9043, 0.9037], ["La", 0.4441, 0.183, 0.525], ["O", 0.3341, 0.2282, 0.7272], ["La", 0.6825, 0.2737, 0.7181], ["La", 0.0483, 0.6636, 0.5354], ["O", 0.6456, 0.6381, 0.9873], ["O", 0.7357, 0.3066, 0.4868], ["O", 0.3752, 0.0551, 0.6605], ["O", 0.9857, 0.553, 0.6867]]}, "definitions": "The barrier for holes is the channel's valence edge less the insulator's, and that for electrons is the insulator's conduction edge less the channel's. By our own rule, the glass's valence edge passes over one filled level for every 20 anions, which in oxides usually puts it 0.2 to 0.7 eV under the highest, and with nitrogen can put it further. Its conduction edge passes over up to as many empty levels that are spread over fewer than ten atoms.", "run_times": ["r²SCAN and HSE06 on the channel's crystal in our DFT code (8 atoms): 120 s on 16 vCPUs (Intel Xeon).", "melt, quench and vibrations of the glass with PET-MAD, 6 runs (91 atoms): 1,679 to 1,784 s each on 4 vCPUs (AMD EPYC).", "r²SCAN relaxation of the glass in our DFT code, 6 runs (91 atoms): 136 to 759 s each on 16 vCPUs (AMD EPYC, Intel Xeon).", "levels of the glass in our DFT code, once with HSE06 and twice with dielectric-dependent PBE0, 6 runs (91 atoms): 269 to 463 s each on 16 vCPUs (AMD EPYC, Intel Xeon).", "melt and quench of the insulator on the channel with PET-MAD, 10 runs (208 atoms): 804 to 1,732 s each on 16 vCPUs (AMD EPYC, Intel Xeon).", "r²SCAN relaxation of the stack in our DFT code, 10 runs (208 atoms): 160 to 319 s each on 16 vCPUs (AMD EPYC, Intel Xeon)."]}